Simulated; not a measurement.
{"material": "amorphous SiO₂/largely crystalline HfO₂ with an oxide layer of 50% La and 50% Ra", "family": "dipole layers between amorphous silica and largely crystalline hafnia", "design": {"dopant": "La", "codopant": "Ra", "share": 50}, "added_cations_1e14_per_cm2": {"La": 3.63, "Ra": 3.63}, "method": "Learned potentials made this structure. NEP89 quenched the two films, and PET-MAD relaxed them, and then, with every mass set to 25 u, melted the middle of the stack at 5000 K, held it at 3200 K for 4.5 ps, cooled it to 1400 K in 9 ps and then to 100 K, and relaxed it. r²SCAN at 500 eV (PAW, Γ point, dipole correction) then relaxed it for up to 12 steps, towards 0.12 eV/Å. Atoms tagged 0 stayed where the potentials put them, and those tagged 2 moved as one body. The undoped stacks' and crystalline oxides' values were calculated beforehand in the DFT code, with the same PAW files. A threshold shift is the vacuum step of a blank, which is the same stack with a layer of HfO₂, less this stack's.", "check_against_measurements": "This method missed its check: for six elements, differences between mean shifts were 0.32 V off, where 0.25 was allowed and predicting no change gives 0.44. That supports a large change's direction, and not its size. The other quantities are unchecked. No measured shift was compared for Ra.", "limits": "There is no silicon channel, gate metal or fixed charge, and the layer was put at the interface by hand. The potentials have no explicit long-range electrostatics. PET-MAD's energies favour large dipoles more than r²SCAN's do, so it probably exaggerates differences between layers. The slab's free faces can set its gap. The melt's height is fixed by an assumed volume for each oxide, which the added thickness mostly repeats.", "note": "This is one small glass. Its step scatters from glass to glass by 0.6 to 1.2 V, depending on the layer, so only the mean of many is a prediction. A state's shares are as the DFT code divides it among the atoms, and another division would give other shares.", "zero_of_the_shifts": "The blank only adds HfO₂ to HfO₂, which should shift nothing, yet its vacuum step lies 0.26 ± 0.05 V from that of the stack with no layer, for an unknown cause. So the zero of these shifts is unsure by about that much, and those from the blank were mostly more negative than the measured ones.", "threshold_shift_of_all_cells_V": {"mean": -1.103, "standard_error": 0.084, "cells": 127, "mean_from_the_stack_with_no_layer": -0.842}, "r2SCAN": {"vacuum_step_hafnia_less_silica_eV": -2.863, "slab_gap_eV": 2.678, "highest_filled_state_shares": {"O": 0.94, "Si": 0.03, "Hf": 0.0, "La": 0.0, "Ra": 0.02}, "lowest_empty_state_shares": {"O": 0.29, "Si": 0.0, "Hf": 0.19, "La": 0.52, "Ra": 0.0}, "threshold_shift_V": 0.957, "largest_force_left_eV_per_angstrom": 0.077, "dopants": {"La": {"effective_coordination_number": 4.19, "oxygen_bond_angstrom": 2.356, "share_of_its_oxygens_on_Si": 0.56, "share_of_its_oxygens_on_Hf": 0.44}, "Ra": {"effective_coordination_number": 6.1, "oxygen_bond_angstrom": 2.821, "share_of_its_oxygens_on_Si": 0.35, "share_of_its_oxygens_on_Hf": 0.74}}, "Si_O_Si_bridges": 41, "oxygens_on_one_Si": 14, "O_O_bonds": 0}, "structure_from_the_learned_potentials": {"cell_angstrom": [10.5, 10.5, 30.0], "elements": "O O O O O Si O Si O O O O Si O Si O Si O Si O O O O Si O Si Si Si O Si O O O Si O Si Si O Si Si O O Si O O Si O Si O O O O O O O Si Si O O O O Si O O O O O O Si O O Si O Hf O O O O Hf Hf O O Hf O O Hf O O Hf O Hf O O O O O Hf O Hf O O O O O O O Hf O O O Hf Hf Hf O O Hf O Hf Hf O O O Hf Hf Hf O O O O O O Hf Hf Hf O O Hf O O O O O O Hf La O O La Ra Ra O O O O La Ra O Ra La O O O", "tags": "000101110101011001100000000101101110000000101101110011000101111110111101122221211211221121212222121122221221211221121212221111222112111211111212111111111111111111", "positions_angstrom": [[1.98, 3.914, 8.041], [7.871, 2.614, 8.159], [5.545, 5.747, 6.663], [5.188, 8.375, 10.553], [4.013, 0.08, 6.083], [1.961, 2.349, 11.293], [3.941, 5.422, 10.594], [0.214, 4.384, 12.736], [9.98, 6.447, 5.281], [2.977, 0.33, 14.918], [4.756, 4.007, 8.431], [5.526, 2.167, 13.456], [0.583, 4.335, 8.771], [7.38, 9.47, 9.926], [4.339, 9.437, 11.442], [0.914, 9.46, 9.02], [7.845, 2.907, 6.544], [9.448, 9.614, 11.652], [2.082, 10.406, 9.615], [8.814, 4.104, 6.023], [8.344, 1.584, 5.708], [6.611, 7.559, 8.34], [1.002, 4.284, 5.627], [5.262, 9.753, 6.699], [1.362, 9.98, 6.507], [8.335, 0.04, 6.231], [10.143, 5.045, 6.122], [1.403, 0.552, 14.848], [5.351, 8.254, 6.075], [8.503, 5.65, 11.153], [9.839, 8.633, 14.071], [2.798, 0.661, 8.334], [5.501, 5.214, 17.523], [9.695, 10.072, 13.188], [0.638, 3.094, 11.838], [9.176, 7.733, 5.92], [5.084, 4.227, 6.861], [10.095, 8.07, 7.216], [2.203, 3.553, 6.453], [0.196, 9.522, 7.572], [6.27, 3.27, 6.293], [4.989, 9.603, 8.286], [4.655, 1.959, 12.125], [9.394, 0.018, 7.486], [8.35, 2.224, 10.791], [4.204, 3.957, 9.976], [2.123, 1.965, 6.148], [8.067, 8.769, 11.253], [0.714, 0.194, 13.424], [8.495, 4.672, 9.852], [6.756, 10.362, 6.57], [8.835, 9.25, 5.302], [4.846, 0.474, 11.446], [4.21, 8.844, 12.921], [10.26, 2.956, 8.943], [2.582, 0.539, 6.735], [6.294, 7.138, 6.793], [2.905, 9.367, 10.602], [7.734, 7.048, 6.112], [8.415, 7.226, 10.775], [9.968, 5.592, 11.945], [0.639, 8.25, 14.993], [10.39, 6.007, 19.517], [9.718, 3.862, 13.908], [1.463, 0.978, 10.634], [10.331, 5.324, 7.724], [5.174, 3.048, 10.994], [1.048, 5.294, 9.986], [8.7, 3.055, 9.481], [2.814, 3.111, 10.174], [3.7, 4.014, 6.045], [6.064, 8.78, 9.249], [3.283, 8.72, 17.082], [1.803, 7.282, 23.191], [5.3, 0.599, 24.719], [0.052, 0.913, 22.892], [5.299, 3.406, 24.657], [1.682, 1.766, 20.97], [8.803, 2.032, 23.186], [5.072, 9.92, 17.914], [0.179, 0.774, 18.428], [1.8, 0.6, 24.714], [3.413, 1.514, 19.931], [5.399, 7.602, 21.084], [5.304, 8.66, 24.665], [5.304, 7.283, 23.195], [1.552, 5.039, 13.369], [3.58, 3.118, 18.954], [3.553, 9.948, 24.29], [4.804, 7.222, 15.419], [0.054, 9.95, 24.288], [8.947, 2.051, 20.867], [3.552, 0.914, 22.899], [8.803, 5.847, 24.716], [5.298, 5.846, 24.719], [7.056, 8.691, 22.714], [4.002, 6.523, 17.117], [0.052, 6.166, 22.897], [0.106, 7.956, 20.342], [1.613, 9.612, 19.994], [1.801, 5.846, 24.712], [3.552, 6.166, 22.896], [1.799, 3.407, 24.651], [7.052, 6.167, 22.903], [9.351, 9.565, 20.362], [3.546, 3.436, 22.701], [0.05, 4.696, 24.281], [7.022, 0.002, 20.533], [0.052, 8.687, 22.711], [4.306, 10.053, 19.936], [1.606, 9.845, 17.902], [3.548, 4.696, 24.283], [5.301, 2.032, 23.19], [5.43, 10.017, 15.962], [6.43, 8.671, 18.618], [7.054, 9.949, 24.295], [7.981, 6.552, 17.323], [1.801, 2.031, 23.183], [7.184, 8.612, 20.489], [1.806, 8.658, 24.66], [8.801, 3.408, 24.655], [0.047, 3.437, 22.698], [7.427, 4.566, 17.443], [3.949, 8.99, 14.899], [9.875, 6.498, 17.596], [8.702, 7.17, 21.039], [7.05, 3.44, 22.704], [7.052, 0.917, 22.905], [8.804, 8.659, 24.668], [3.663, 7.047, 19.069], [2.739, 5.172, 16.586], [7.05, 4.697, 24.288], [6.892, 1.816, 20.034], [3.532, 8.358, 20.564], [1.844, 7.289, 21.133], [8.807, 0.6, 24.716], [10.477, 0.712, 20.382], [0.215, 8.272, 18.284], [2.09, 8.092, 14.393], [0.768, 9.736, 15.897], [3.14, 0.659, 18.028], [3.561, 8.69, 22.709], [0.939, 1.881, 15.591], [8.804, 7.286, 23.196], [9.222, 4.621, 20.82], [7.209, 8.724, 12.589], [5.186, 2.116, 20.984], [2.192, 6.509, 11.323], [4.659, 4.884, 20.323], [4.45, 2.666, 16.099], [6.123, 1.208, 18.268], [7.193, 3.2, 16.099], [0.18, 6.919, 15.801], [3.054, 2.128, 12.506], [0.889, 4.215, 15.611], [7.251, 6.93, 14.224], [8.682, 0.609, 13.884], [8.468, 0.83, 16.498], [7.746, 2.721, 12.854], [7.457, 3.822, 19.343], [7.464, 5.12, 12.274], [9.63, 4.516, 17.253]]}, "structure_after_r2SCAN": {"cell_angstrom": [10.5, 10.5, 30.0], "elements": "O O O O O Si O Si O O O O Si O Si O Si O Si O O O O Si O Si Si Si O Si O O O Si O Si Si O Si Si O O Si O O Si O Si O O O O O O O Si Si O O O O Si O O O O O O Si O O Si O Hf O O O O Hf Hf O O Hf O O Hf O O Hf O Hf O O O O O Hf O Hf O O O O O O O Hf O O O Hf Hf Hf O O Hf O Hf Hf O O O Hf Hf Hf O O O O O O Hf Hf Hf O O Hf O O O O O O Hf La O O La Ra Ra O O O O La Ra O Ra La O O O", "tags": "000101110101011001100000000101101110000000101101110011000101111110111101122221211211221121212222121122221221211221121212221111222112111211111212111111111111111111", "positions_angstrom": [[1.98, 3.914, 8.041], [7.871, 2.614, 8.159], [5.545, 5.747, 6.663], [5.193, 8.33, 10.521], [4.013, 0.08, 6.083], [1.944, 2.347, 11.253], [4.017, 5.374, 10.629], [0.153, 4.399, 12.593], [9.98, 6.447, 5.281], [2.953, 0.049, 14.895], [4.756, 4.007, 8.431], [5.47, 2.095, 13.453], [0.583, 4.335, 8.771], [7.356, 9.498, 9.891], [4.327, 9.37, 11.408], [0.914, 9.46, 9.02], [7.845, 2.907, 6.544], [9.485, 9.47, 11.512], [2.085, 10.394, 9.603], [8.814, 4.104, 6.023], [8.344, 1.584, 5.708], [6.611, 7.559, 8.34], [1.002, 4.284, 5.627], [5.262, 9.753, 6.699], [1.362, 9.98, 6.507], [8.335, 0.04, 6.231], [10.143, 5.045, 6.122], [1.382, 0.261, 14.768], [5.351, 8.254, 6.075], [8.382, 5.602, 11.104], [9.779, 8.459, 13.933], [2.798, 0.661, 8.334], [5.523, 4.835, 17.426], [9.707, 9.915, 13.047], [0.602, 3.079, 11.752], [9.176, 7.733, 5.92], [5.084, 4.227, 6.861], [10.095, 8.07, 7.216], [2.203, 3.553, 6.453], [0.196, 9.522, 7.572], [6.27, 3.27, 6.293], [4.989, 9.603, 8.286], [4.61, 1.905, 12.118], [9.394, 0.018, 7.486], [8.362, 2.23, 10.785], [4.23, 3.919, 9.978], [2.123, 1.965, 6.148], [8.013, 8.755, 11.205], [0.765, -0.07, 13.314], [8.439, 4.666, 9.783], [6.756, 10.362, 6.57], [8.835, 9.25, 5.302], [4.797, 0.408, 11.477], [4.162, 8.663, 12.836], [10.26, 2.956, 8.943], [2.582, 0.539, 6.735], [6.294, 7.138, 6.793], [2.907, 9.333, 10.56], [7.734, 7.048, 6.112], [8.195, 7.175, 10.775], [9.852, 5.6, 11.872], [0.574, 8.0, 14.819], [10.425, 5.59, 19.341], [9.706, 3.824, 13.793], [1.468, 0.956, 10.626], [10.331, 5.324, 7.724], [5.164, 2.963, 10.982], [1.053, 5.26, 10.009], [8.698, 3.054, 9.47], [2.823, 3.098, 10.152], [3.7, 4.014, 6.045], [6.06, 8.78, 9.229], [3.268, 8.348, 16.985], [1.81, 6.808, 23.047], [5.307, 0.125, 24.574], [0.059, 0.439, 22.748], [5.306, 2.932, 24.512], [1.681, 1.319, 20.863], [8.81, 1.558, 23.042], [5.076, 9.553, 17.789], [0.181, 0.362, 18.343], [1.807, 0.126, 24.57], [3.423, 1.111, 19.831], [5.41, 7.142, 20.956], [5.311, 8.185, 24.52], [5.311, 6.809, 23.051], [1.499, 5.032, 13.227], [3.564, 2.722, 18.899], [3.56, 9.474, 24.146], [4.779, 6.924, 15.288], [0.061, 9.476, 24.144], [8.964, 1.571, 20.737], [3.559, 0.44, 22.754], [8.81, 5.373, 24.572], [5.305, 5.372, 24.574], [7.064, 8.217, 22.569], [4.044, 6.148, 16.979], [0.059, 5.692, 22.752], [0.125, 7.495, 20.188], [1.595, 9.17, 19.891], [1.808, 5.372, 24.568], [3.559, 5.692, 22.752], [1.806, 2.932, 24.507], [7.059, 5.693, 22.759], [9.341, 9.088, 20.242], [3.553, 2.962, 22.557], [0.057, 4.221, 24.136], [7.014, -0.441, 20.404], [0.059, 8.212, 22.566], [4.297, 9.623, 19.828], [1.609, 9.447, 17.776], [3.555, 4.222, 24.138], [5.308, 1.558, 23.045], [5.393, 9.703, 15.851], [6.383, 8.234, 18.5], [7.061, 9.475, 24.15], [8.012, 6.209, 17.181], [1.808, 1.557, 23.038], [7.192, 8.175, 20.335], [1.813, 8.183, 24.516], [8.808, 2.934, 24.511], [0.054, 2.963, 22.554], [7.442, 4.225, 17.298], [3.903, 8.684, 14.801], [9.905, 6.115, 17.395], [8.709, 6.693, 20.901], [7.057, 2.966, 22.559], [7.06, 0.443, 22.76], [8.811, 8.184, 24.524], [3.662, 6.612, 18.939], [2.751, 4.852, 16.424], [7.058, 4.223, 24.143], [6.912, 1.381, 19.898], [3.546, 7.911, 20.405], [1.851, 6.841, 21.007], [8.814, 0.126, 24.571], [10.501, 0.224, 20.268], [0.281, 7.846, 18.153], [2.032, 7.853, 14.221], [0.728, 9.438, 15.79], [3.15, 0.261, 17.952], [3.568, 8.216, 22.564], [0.864, 1.578, 15.494], [8.811, 6.812, 23.052], [9.343, 4.122, 20.581], [7.214, 8.844, 12.572], [5.219, 1.674, 20.861], [2.276, 6.503, 11.308], [4.788, 4.462, 20.207], [4.466, 2.234, 16.043], [6.153, 0.812, 18.15], [7.219, 2.918, 15.927], [0.101, 6.666, 15.604], [3.012, 2.116, 12.49], [0.941, 3.91, 15.383], [7.255, 6.867, 14.087], [8.774, 0.523, 13.733], [8.578, 0.632, 16.296], [7.707, 2.64, 12.841], [7.512, 3.393, 19.188], [7.38, 4.994, 12.214], [9.67, 4.151, 17.087]]}, "run_times": ["melt and quench of 2 cells with the learned potential PET-MAD, 64 runs (162 atoms): 2,928 to 5,736 s each on 4 vCPUs (AMD EPYC, Intel Xeon).", "r²SCAN relaxation, 128 runs (162 atoms): 255 to 2,929 s each on 16 vCPUs (AMD EPYC, Intel Xeon).", "HSE06 single point, 4 runs (162 atoms): 498 to 577 s each on 16 vCPUs (AMD EPYC)."]}